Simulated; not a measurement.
{"formula": "KY(TeO3)2", "space_group": "Pnma", "property": "the gap in a hybrid made for molecules, with unscreened exchange at long range", "method": {"name": "a long-range corrected hybrid, starting from the crystal as relaxed in r²SCAN", "program": "dft", "settings": {"hybrid": "CAM-B3LYP"}, "run_in": "CAM-B3LYP", "as_run": ["The DFT code calculated the crystal as relaxed in r²SCAN, with no atom moved, in CAM-B3LYP, which has 19% exact exchange at short range and 65% at long range, with parameters fitted to molecules."], "in_general": "CAM-B3LYP (Yanai et al., 2004) and LC-ωPBE (Vydrov and Scuseria, 2006) lack a crystal's screening. Spin–orbit coupling and zero-point motion are left out. Allowing for those, in our tests CAM-B3LYP's gaps were 1 to 3 eV too wide in semiconductors and main-group oxides, and LC-ωPBE's 4 to 5, reaching 5 and 7 with partly filled d shells. CAM-B3LYP was within about 1 eV in alkali halides and alkaline-earth fluorides. The DFT code gives the levels and the moments. Our own scripts find the band edges, taking levels between the k-mesh's points from a like hybrid of shorter range."}, "notes": ["The DFT code calculated the crystal as relaxed in r²SCAN, with no atom moved, in CAM-B3LYP, which has 19% exact exchange at short range and 65% at long range, with parameters fitted to molecules."], "values": {"band_gap_by_CAM-B3LYP_in_eV": 7.24}, "structure": {"cell": {"a": 13.617, "b": 6.013, "c": 8.601}, "sites": [["K", "4c", 0.1277, 0.25, 0.002], ["Y", "4c", 0.4086, 0.25, 0.7882], ["Te", "4c", 0.1975, 0.25, 0.5055], ["Te", "4c", 0.4205, 0.25, 0.2205], ["O", "4c", 0.3318, 0.25, 0.5534], ["O", "4c", 0.4791, 0.25, 0.0242], ["O", "8d", 0.0099, 0.5135, 0.8065], ["O", "8d", 0.2012, 0.0106, 0.368]], "relaxed_in": "r²SCAN", "starting_structure": "a measured one from the Crystallography Open Database"}, "notes_on_the_results": {"notes": ["Band gap (CAM-B3LYP): 7.24 eV, direct, at Γ. r²SCAN's own gap is 3.45 eV, and direct."]}, "run_times": {"this_calculation": ["CAM-B3LYP single point (40 atoms, 8 k-points): 3.8 min on 16 vCPUs (Intel Xeon).", "The DFT code, double-range-separated hybrid single point with band energies (40 atoms, 8 k-points, bands at 4 k-points): 5.8 min on 16 vCPUs (AMD EPYC).", "Together these used 2.6 vCPU-hours."]}}